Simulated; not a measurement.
{"formula": "Cu3VTeS3", "space_group": "R3m", "property": "Raman spectrum", "method": {"name": "harmonic modes at Γ, from force constants, Born charges and Raman tensors by perturbation theory in r²SCAN, with Placzek's formula for a powder's areas at 532 nm and 300 K, off resonance", "program": "The DFT code, with our own scripts for the modes, their symmetries and their areas", "known_error": "In our tests on 40 insulators, half of 110 measured Raman lines were met within 1.4%, and nine in ten within 7%; the line of largest area was the one that is measured strongest in 8 of 10 crystals (whose spectra we took from memory), and no efficiency was set against a measured one."}, "notes": ["Strongest means of largest area. Widths aren't calculated, and a narrow line may stand taller.", "Only a few kinds of bond are examined in naming a mode's motion, so it may also stretch others.", "Copper's filled 3d levels lie too high in r²SCAN, which often makes the gap far too narrow, so the electrons' response may be several times too large.", "Stability away from Γ wasn't calculated.", "The values leave out spin–orbit coupling.", "The remaining notes are on the crystal's structure and ground state.", "r²SCAN puts Cu's and Ag's filled d levels too high, so such a compound's gap is typically 0.6 to 1.1 eV too narrow, and can close."], "caution": "Some of these results are doubtful; see the notes after them.", "values": {"lines_allowed_by_symmetry": 12, "strongest_line_cm-1": 415, "strongest_line_percent_of_area": 19, "strongest_line_efficiency_1e-9_per_cm_per_sr": 2100, "total_efficiency_1e-9_per_cm_per_sr": 11000, "lines": [{"frequency_cm-1": 83, "symmetry": "E", "area_percent_of_strongest": 15, "kinetic_energy_and_motion": "Cu 63%, Te 24%"}, {"frequency_cm-1": 142, "symmetry": "A1", "area_percent_of_strongest": 17, "kinetic_energy_and_motion": "Cu 71%, Te 23%"}, {"frequency_cm-1": 158, "symmetry": "E", "area_percent_of_strongest": 13, "kinetic_energy_and_motion": "Cu 93%"}, {"frequency_cm-1": 159, "symmetry": "A1", "area_percent_of_strongest": 54, "kinetic_energy_and_motion": "Cu 56%, Te 34%"}, {"frequency_cm-1": 164, "symmetry": "E", "area_percent_of_strongest": 45, "kinetic_energy_and_motion": "Te 47%, Cu 47%"}, {"frequency_cm-1": 194, "symmetry": "E", "area_percent_of_strongest": 49, "kinetic_energy_and_motion": "S 35%, Cu 34%, V 31%"}, {"frequency_cm-1": 274, "symmetry": "A1", "area_percent_of_strongest": 89, "kinetic_energy_and_motion": "S 40%, Cu 26%, V 23%; stretches Cu–S"}, {"frequency_cm-1": 280, "symmetry": "E", "area_percent_of_strongest": 6, "kinetic_energy_and_motion": "S 81%, Cu 18%; stretches Cu–S"}, {"frequency_cm-1": 302, "symmetry": "E", "area_percent_of_strongest": 75, "kinetic_energy_and_motion": "S 97%; stretches Cu–S"}, {"frequency_cm-1": 320, "symmetry": "A1", "area_percent_of_strongest": 70, "kinetic_energy_and_motion": "S 63%, V 27%; stretches Cu–S"}, {"frequency_cm-1": 415, "symmetry": "A1", "area_percent_of_strongest": 100, "kinetic_energy_and_motion": "S 69%, V 30%; stretches V–S"}, {"frequency_cm-1": 444, "symmetry": "E", "area_percent_of_strongest": 2, "kinetic_energy_and_motion": "S 50%, V 48%; stretches V–S"}], "optical_modes_by_where_symmetry_allows_them": {"Raman and infrared": "5A1 + 7E", "neither Raman nor infrared": "2A2"}, "mean_electronic_permittivity": 7.78}, "structure": {"cell": {"a": 7.944, "c": 9.149}, "sites": [["Cu", "9b", 0.1622, 0.8378, 0], ["V", "3a", 0, 0, 0.1691], ["Te", "3a", 0, 0, 0.448], ["S", "9b", 0.1829, 0.8171, 0.7537]], "relaxed_in": "r²SCAN", "starting_structure": "a calculated one, made by putting other elements into a structure from the Materials Project or the Crystallography Open Database and relaxing it with the learned potential PET-OMat"}, "ground_state": {"method": "r²SCAN", "program": "dft", "energy_above_hull_meV_per_atom": 0, "magnetic_order": "none"}, "notes_on_the_results": {"notes": ["The line at 274 cm⁻¹ is 89% as strong as the strongest, so a small error could make them change places.", "In the vibration at 415 cm⁻¹, with the largest move of an atom taken as 0.1 Å, the first-order changes of length include +0.13 Å for V–S (2.20 Å long), +0.02 to +0.04 Å for Cu–S (2.27 to 2.30 Å long, and changing most at 2.27) and −0.10 Å for V–Te (2.55 Å long).", "With a least direct gap of only 1.36 eV in r²SCAN, the Raman strengths are rough, and in our test a gap of 1.2 eV gave ZnO the wrong strongest line. They grow fast as a gap narrows, so any error in the gap shows in them, and a laser of 2.33 eV that is near the real gap, or above it, gives other strengths, by resonance.", "Polar modes are given at their transverse frequencies, with only the Raman area that is scattered within about 15 cm⁻¹ of those. Their longitudinal and oblique waves scatter at other frequencies, up to 451 cm⁻¹, and are left out of the lines, the total and the shares."]}, "run_times": {"this_property": ["r²SCAN DFPT Γ-point phonons, permittivity and Born charges with their ground state (8 atoms, 128 k-points, further k-points of its own for the field's response): 39 s on 16 vCPUs (Intel Xeon).", "r²SCAN DFPT Raman tensors and χ⁽²⁾ with their ground state (8 atoms, 4×4×4 k-mesh, further k-points of its own for the field's response): 59 s on 16 vCPUs (AMD EPYC).", "Together these used 26 vCPU-minutes."]}}